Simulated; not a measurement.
{"formula": "LiReO2F4", "space_group": "P-42_1m", "property": "Pockels effect", "method": {"name": "r²SCAN perturbation theory for χ⁽²⁾, the Raman tensors and the Born charges, and r²SCAN+rVV10 finite displacements for the vibrations at Γ, in a clamped cell at 0 K and at low optical frequency", "program": "The DFT code, with our own scripts for combining those by Veithen, Gonze and Ghosez's formula", "known_error": "In our tests on ten bulk crystals with gaps over 1.5 eV in r²SCAN, a main entry was typically 16% from the measured one and 0.6 to 1.3 times it, but three or four times off against films of AlN and GaN, and other entries were rougher."}, "notes": ["r is in Voigt's notation, with x, y and z along a, b and c. Symmetry gives the entries that aren't listed, and all change sign in the inverted crystal.", "Each largest value is over all polarisations of the light and directions of the field. The field's sense, which isn't given, is the one that makes r positive, and its parts' signs follow that.", "A field E changes the refractive index n by −n³rE/2.", "The values leave out spin–orbit coupling.", "The remaining notes are on the crystal's structure and ground state.", "The gap of a halide in r²SCAN+rVV10 is typically 25 to 35% too narrow, by our tests.", "With spin–orbit coupling a gap in r²SCAN+rVV10 is usually too narrow, so it needn't be nearer the real one than the gap without."], "values": {"largest_r_pm_per_V": 0.58, "largest_n3r_pm_per_V": 2.47, "largest_n3r_over_the_permittivity_along_the_field_pm_per_V": 0.38, "of_the_largest_r": {"light_polarised": "at θ = 46° from z and φ = 45° from x", "field": "at θ = 82° from z and φ = 45° from x", "electrons_part_pm_per_V": 0.01, "ions_part_pm_per_V": 0.57, "clamped_permittivity_along_the_field": 6.65, "vibrations_that_give_most": [{"frequency_cm-1": 252, "part_pm_per_V": 0.75, "kinetic_energy": "44% on F, 34% on O and 21% on Re"}, {"frequency_cm-1": 216, "part_pm_per_V": -0.48, "kinetic_energy": "44% on Li, 38% on F and 11% on O"}, {"frequency_cm-1": 129, "part_pm_per_V": 0.38, "kinetic_energy": "58% on F and 38% on O"}]}, "of_the_largest_n3r_over_the_permittivity": {"light_polarised": "at θ = 47° from z and φ = 45° from x", "field": "at θ = 67° from z and φ = 45° from x", "refractive_index": 1.622, "r_pm_per_V": 0.56, "electrons_part_pm_per_V": 0.01, "ions_part_pm_per_V": 0.55, "clamped_permittivity_along_the_field": 6.34, "vibrations_that_give_most": [{"frequency_cm-1": 252, "part_pm_per_V": 0.7, "kinetic_energy": "44% on F, 34% on O and 21% on Re"}, {"frequency_cm-1": 216, "part_pm_per_V": -0.45, "kinetic_energy": "44% on Li, 38% on F and 11% on O"}]}, "r_pm_per_V": {"r41": 0.57, "r63": 0.16}, "electrons_parts_pm_per_V": {"r41": 0.01, "r63": 0.01}, "ions_parts_pm_per_V": {"r41": 0.56, "r63": 0.14}, "refractive_indices_for_light_polarised": {"across c": 1.621, "along c": 1.622}}, "structure": {"cell": {"a": 4.644, "c": 8.763}, "sites": [["Li", "2c", 0, 0.5, 0.0801], ["Re", "2c", 0, 0.5, 0.7219], ["O", "4e", 0.2, 0.7, 0.6023], ["F", "4e", 0.1885, 0.6885, 0.9047], ["F", "4e", 0.2195, 0.7195, 0.2402]], "relaxed_in": "r²SCAN+rVV10", "starting_structure": "a measured one from the Crystallography Open Database"}, "ground_state": {"method": "r²SCAN+rVV10", "program": "dft", "energy_above_hull_meV_per_atom": 0, "magnetic_order": "none"}, "notes_on_the_results": {"notes": ["The electrons' response keeps r²SCAN's own gap, which is about 3.8 eV on its k-mesh, though a mesh can miss the band edges. The cell is clamped, as above its acoustic resonances, so the part that a piezoelectric strain adds is left out.", "An assumed error of 0.06 eV/Å² in the force constants could change the largest r by about 0.06 pm/V.", "The product n³r is largest for about the same light and field as r.", "An assumed error of 0.06 eV/Å² in the force constants could change the r in the largest n³r over the permittivity by about 0.06 pm/V."]}, "run_times": {"this_property": ["r²SCAN DFPT Raman tensors and χ⁽²⁾ with their ground state (16 atoms, 32 k-points, further k-points of its own for the field's response): 34 s on 16 vCPUs (AMD EPYC).", "r²SCAN+rVV10 finite-difference Γ-point phonons with their ground state (16 atoms, 75 k-points): 52 s on 16 vCPUs (AMD EPYC).", "r²SCAN DFPT permittivity and Born charges with their ground state (16 atoms, 75 k-points, further k-points of its own for the field's response): 13 s on 16 vCPUs (AMD EPYC).", "Together these used 26 vCPU-minutes."]}}